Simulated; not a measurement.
{"formula": "Pd8ZnP2", "space_group": "C2/m", "property": "plasma frequency and Fermi velocity", "method": {"name": "r²SCAN", "program": "The DFT code and BoltzTraP2 26.3.1", "known_error": "In our tests on 28 metals, its plasma frequencies missed the measured ones by 13% in the median and were mostly too high, most of all in the magnets Fe and FeSn, at 1.7 and 2.6 times the measured."}, "notes": ["BoltzTraP2 interpolated the bands from 954 irreducible k-points. The sums over the Fermi surface are at 300 K, without spin–orbit coupling. The plasma frequency is Drude's, unscreened. All electrons are taken to have one mean free path λ, which isn't calculated. Correlations that make electrons heavier are left out."], "structure": {"cell": {"a": 7.265, "b": 10.614, "c": 4.358, "beta": 105.1}, "sites": [["Pd", "4g", 0, 0.243, 0], ["Pd", "4i", 0.3772, 0, 0.1856], ["Pd", "8j", 0.1954, 0.129, 0.59], ["Zn", "2a", 0, 0, 0], ["P", "4h", 0, 0.3219, 0.5]], "relaxed_in": "r²SCAN", "starting_structure": "a calculated one from the Alexandria database"}, "values": {"plasma_frequency_eV": 3.94, "rms_fermi_velocity_1e5_m_per_s": 5.22, "resistivity_times_mean_free_path_1e-16_ohm_m2": 17.7, "lowest_plasma_frequency_eV": 3.49, "highest_plasma_frequency_eV": 4.51, "resistivity_times_mean_free_path_along_best_axis_1e-16_ohm_m2": 13.6, "resistivity_times_mean_free_path_along_worst_axis_1e-16_ohm_m2": 22.6}, "ground_state": {"method": "r²SCAN", "program": "dft", "energy_above_hull_meV_per_atom": 29, "magnetic_order": "none"}, "notes_on_the_results": {"notes": ["The plasma frequency is 4.51 eV at 21° from [10−1], 3.73 at 8° from [101] and 3.49 along b, with a root mean square of 3.94. On their own k-mesh, these sums have 0.32 states per eV and atom at the Fermi level.", "The resistivity times λ is 13.6 × 10⁻¹⁶ Ω m² at 23° from c, 19.4 at 4° from [101] and 22.6 along b, with a harmonic mean of 17.7."]}, "run_times": {"this_property": ["r²SCAN single point with band energies, 5 runs (11 atoms, 288 k-points): from 12 s (bands at 128 k-points) to 27 s (bands at 361 k-points) on 16 vCPUs (AMD EPYC), summing to 1.8 min.", "BoltzTraP2, band interpolation and Boltzmann transport, 3 runs (11 atoms, 6 bands): from 4 s (128 irreducible k-points) to 6 s (954 irreducible k-points) on 4 vCPUs, summing to 15 s.", "Together these used 30 vCPU-minutes."]}}